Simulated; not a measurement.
{"formula": "SrRh2(P2O7)2", "space_group": "P-1", "property": "band gap under pressure", "method": {"name": "r²SCAN, from cells of slightly less and more volume with the shape and atoms relaxed, at 0 K", "program": "dft", "known_error": "In our tests of r²SCAN on nine mostly stiff crystals without moments, the gap's dE/d ln V was on average 1.0 eV from the measured one and its dE/dP 7 meV per GPa, though a soft crystal's error per GPa can be many times that."}, "notes": ["The remaining notes are on the crystal's structure and ground state.", "In our tests on compounds of Rh, Ir, Pd, Pt or Au with oxygen or a halogen, the gap in r²SCAN was typically 30 to 50% narrower than HSE06's, which may itself be too wide."], "values": {"gap_slope_with_pressure_meV_per_GPa": 41.5, "gap_slope_with_log_volume_eV": -3.46, "least_direct_gap_slope_with_log_volume_eV": -2.85, "hydrostatic_bulk_modulus_GPa": 83.4}, "structure": {"cell": {"a": 4.785, "b": 7.136, "c": 7.758, "alpha": 91.18, "beta": 91.66, "gamma": 107.78}, "sites": [["Sr", "1a", 0, 0, 0], ["Rh", "1b", 0, 0, 0.5], ["Rh", "1e", 0.5, 0.5, 0], ["P", "2i", 0.0507, 0.6309, 0.7617], ["P", "2i", 0.3784, 0.7593, 0.3073], ["O", "2i", 0.0892, 0.3522, 0.0646], ["O", "2i", 0.1043, 0.8272, 0.677], ["O", "2i", 0.1759, 0.8901, 0.2968], ["O", "2i", 0.1789, 0.5404, 0.3488], ["O", "2i", 0.3377, 0.5852, 0.7839], ["O", "2i", 0.3969, 0.1974, 0.5471], ["O", "2i", 0.4986, 0.758, 0.124]], "relaxed_in": "r²SCAN", "starting_structure": "a guess, made by putting other elements into another crystal's structure, and relaxing or resizing it with learned potentials"}, "ground_state": {"method": "r²SCAN", "program": "dft", "energy_above_hull_meV_per_atom": 0, "band_gap_eV": 1.83, "magnetic_order": "none"}, "notes_on_the_results": {"notes": ["With 2% less and more volume (steps of 0.02 in ln V), and the shape and atoms relaxed, the pressure changes by +1.75 and −1.59 GPa, which is a bulk modulus of 83.4 GPa. Each 1% of volume changes a by 0.38%, b by 0.09% and c by 0.38%, and the angles too.", "The r²SCAN gap changes by +69 meV when squeezed and by −69 meV when stretched, so dE/d ln V is −3.46 eV and dE/dP is 41.5 meV per GPa.", "The least direct gap changes by +57 meV when squeezed and by −57 meV when stretched, so its dE/d ln V is −2.85 eV and its dE/dP is 34.2 meV per GPa."]}, "run_times": {"this_property": ["r²SCAN relaxation in a fixed cell, 11 runs (21 atoms, 168 k-points): from 29 s (3 steps) to 73 s (6 steps) on 16 vCPUs (AMD EPYC), summing to 8.1 min.", "r²SCAN single point with band energies, 3 runs (21 atoms): from 12 s (48 k-points, bands at 67 k-points) to 25 s (45 k-points, bands at 63 k-points) on 16 vCPUs (AMD EPYC), summing to 49 s.", "Together these used 2.4 vCPU-hours."]}}